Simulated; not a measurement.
{"formula": "Mn2Pt9Ag", "space_group": "P4/mmm", "property": "relaxed structure and formation energy", "method": {"name": "r²SCAN", "program": "our DFT code", "known_error": "On magnetic metals in our tests, it missed measured formation enthalpies by 0.08 eV per atom and volumes by 2% on average. Its competing phases and elements may have used any of our builds. Put on one zero, their energies agreed within 0.13 meV per atom in nine of ten, but about one magnetic run in fifty ended in another state."}, "notes": ["A learned potential took the relaxation's first steps, and DFT finished it. No distortion of lower symmetry was looked for, except any that an order of spins or orbitals brings, so the crystal may be unstable against one.", "The values with spin–orbit coupling rest on a further run, with no atom moved and the spins started along c. All the others leave it out. In our tests on six compounds, our DFT code and VASP differed by 0.01 eV per atom on average in the coupling's effect on the formation energy.", "The hull is built from a list of measured and predicted phases of these elements, in the same method. Most of those were relaxed by a learned potential and then loosely by DFT, which in a few left the potential's cell as it was.", "In our tests the cohesive energies of 22 transition metals missed by 0.4 eV per atom on average, and a compound carries its elements' errors in proportion.", "The states at the Fermi level are averaged over about 0.1 eV.", "A label such as Pt1 counts that element's sites, in the structure's order.", "The formation energy is relative to antiferromagnetic δ-Mn (lower in r²SCAN than its usual form), fcc Pt and fcc Ag.", "Our list of phases has no other structure of this formula, so none was compared.", "r²SCAN can give a metal moments that are too large, or that the real one lacks, and can choose the wrong order."], "values": {"formation_energy_eV_per_atom": -0.344, "energy_above_hull_meV_per_atom": 20, "cohesive_energy_eV_per_atom": 5.38, "band_gap_eV": 0.0, "states_at_fermi_level_per_eV_per_atom": 0.82, "unenhanced_sommerfeld_coefficient_mJ_per_K2_per_mol_of_atoms": 1.93, "density_g_per_cm3": 17.98, "volume_Å3_per_atom": 15.19, "magnetic_order": "antiferromagnetic", "kind_of_order_is_decided_in_this_method": true, "net_moment_μB_per_formula_unit": 0.0, "formation_energy_with_spin_orbit_eV_per_atom": -0.321, "band_gap_with_spin_orbit_eV": 0.0, "states_at_fermi_level_with_spin_orbit_per_eV_per_atom": 0.85, "dimensions_of_bonding": 3, "is_polar": false, "nearest_neighbours_Å": {"Mn–Pt": 2.74, "Pt–Pt": 2.75, "Pt–Ag": 2.78}, "neighbours": {"Mn": "12 Pt (4 at 2.74, 4 at 2.77 and 4 at 2.78 Å) [cuboctahedron]", "Pt1": "4 Ag at 2.78 Å and 8 Pt at 2.83 Å [cuboctahedron]", "Pt2": "8 Pt (4 at 2.76 and 4 at 2.78 Å) and 4 Mn at 2.77 Å [cuboctahedron]", "Pt3": "8 Pt (4 at 2.75 and 4 at 2.76 Å) and 4 Mn at 2.78 Å [cuboctahedron]", "Pt4": "2 Mn at 2.74 Å, 8 Pt (2 at 2.75, 4 at 2.78 and 2 at 2.83 Å) and 2 Ag at 2.83 Å [cuboctahedron]", "Ag": "12 Pt (4 at 2.78 and 8 at 2.83 Å) [cuboctahedron]"}, "shortest_distances_of_other_pairs_Å": {"Mn–Mn": 3.91, "Ag–Ag": 3.93, "Mn–Ag": 3.94}, "lowest_mixture_of_other_formulas": [{"formula": "MnPt5", "space_group": "Cmmm", "share_of_atoms": 0.5, "formation_energy_eV_per_atom": -0.357, "structure_is_from": "Alexandria"}, {"formula": "MnPt3", "space_group": "Pm-3m", "share_of_atoms": 0.333, "formation_energy_eV_per_atom": -0.515, "structure_is_from": "the Materials Project"}, {"formula": "PtAg", "space_group": "R-3m", "share_of_atoms": 0.167, "formation_energy_eV_per_atom": -0.082, "structure_is_from": "the Materials Project"}], "energy_above_that_mixture_meV_per_atom": 20}, "structure": {"cell": {"a": 3.93, "c": 11.798}, "sites": [["Mn", "2g", 0, 0, 0.3341], ["Pt", "1c", 0.5, 0.5, 0], ["Pt", "2e", 0, 0.5, 0.5], ["Pt", "2h", 0.5, 0.5, 0.336], ["Pt", "4i", 0, 0.5, 0.1723], ["Ag", "1a", 0, 0, 0]], "relaxed_in": "r²SCAN", "before_relaxation": {"source": "a calculated one from the Alexandria database", "space_group": "P4/mmm", "cell": {"a": 3.951, "c": 11.876}, "sites": [["Mn", "2g", 0, 0, 0.3338], ["Pt", "1c", 0.5, 0.5, 0], ["Pt", "2e", 0, 0.5, 0.5], ["Pt", "2h", 0.5, 0.5, 0.3368], ["Pt", "4i", 0, 0.5, 0.1739], ["Ag", "1a", 0, 0, 0]]}}, "run_times": {"relaxation_and_ground_state": ["The learned potential PET-OMat, first guess at the structure, which DFT may not use (12 atoms): 9 s on 4 vCPUs (AMD EPYC).", "Our DFT code, r²SCAN single point, 6 runs (12 atoms, spin-polarised): from 9 s to 32 s (both of those: 243 k-points, light settings) on 4 vCPUs, summing to 1.7 min.", "Our DFT code, r²SCAN single point, 14 runs (spin-polarised): from 8 s (24 atoms, 98 k-points, light settings) to 1.7 min (24 atoms, 324 k-points) on 16 vCPUs, summing to 7.7 min.", "Our DFT code, r²SCAN relaxation, 4 runs (spin-polarised, 4 steps): from 10 s (12 atoms, 196 k-points) to 43 s (24 atoms, 324 k-points) on 16 vCPUs, summing to 1.7 min.", "Our DFT code, r²SCAN single point with band energies (24 atoms, 324 k-points, bands at 77 k-points, spin-polarised): 2.1 min on 16 vCPUs (Intel Xeon).", "Our DFT code, r²SCAN single point with density of states (24 atoms, 98 k-points, 784-point k-mesh for the density of states, spin-polarised): 39 s on 16 vCPUs (AMD EPYC).", "Our DFT code, r²SCAN+SOC single point with density of states (24 atoms, 98 k-points, 784-point k-mesh for the density of states): 2.5 min on 16 vCPUs (AMD EPYC).", "Together these used 4.0 vCPU-hours."]}}